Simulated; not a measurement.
{"formula": "Bi5O7(NO3)", "space_group": "P2_1/c", "property": "point defect", "of": {"defect": "interstitial O"}, "method": {"name": "HSE06 supercell at one k-point, with the atoms held where r²SCAN left them after a search in PBEsol, and corrected for its size", "program": "VASP 6.6.1, with our DFT code for the band gap and the permittivities, and pydefect 0.10.1 for the correction"}, "notes": ["Charges from 0 to −2 were calculated, in a supercell of 128 atoms whose images lie 8.7 Å apart. There, at one mean-value k-point, away from Γ, VASP relaxed nine defect structures with PBEsol, and then, with r²SCAN, the best at each charge that the defect held. A relaxation stops, often at its first step in the second functional, once it is predicted to gain under 4 meV more in the first or 8 meV in the second, and that gain is counted. One that runs out of steps may have up to 50 meV left. The size correction (after Kumagai and Oba) uses a static permittivity of 18 to 24 by axis.", "Only its likeliest places were calculated, so a lower one may have been missed. Only the nearest neighbours are listed, so longer bonds may be left out.", "In such a compound of Bi, HSE06's gap may be too wide as well as too narrow, and the levels' depths err with it."], "values": {"host_band_gap_eV": 3.91, "stable_charges": [0, -2], "further_charges_may_be_stable": true, "transition_levels": [{"charges": "0/-2", "above_valence_band_eV": 1.62, "below_conduction_band_eV": 2.29}]}, "structure": {"cell": {"a": 8.644, "b": 23.362, "c": 5.559, "beta": 108.34}, "sites": [["Bi", "4e", 0.0013, 0.2014, 0.1984], ["Bi", "4e", 0.3018, 0.5613, 0.4132], ["Bi", "4e", 0.3476, 0.6879, 0.905], ["Bi", "4e", 0.3478, 0.189, 0.8778], ["Bi", "4e", 0.3622, 0.0615, 0.4013], ["N", "4e", 0.0035, 0.0741, 0.6867], ["O", "4e", 0.0692, 0.6105, 0.9789], ["O", "4e", 0.0685, 0.5302, 0.7821], ["O", "4e", 0.145, 0.7453, 0.6602], ["O", "4e", 0.1496, 0.083, 0.8171], ["O", "4e", 0.1596, 0.234, 0.6006], ["O", "4e", 0.2525, 0.641, 0.529], ["O", "4e", 0.3986, 0.1455, 0.5705], ["O", "4e", 0.4579, 0.5291, 0.7729], ["O", "4e", 0.4805, 0.7427, 0.7164], ["O", "4e", 0.4877, 0.5968, 0.2937]], "relaxed_in": "r²SCAN", "starting_structure": "a measured one from the Crystallography Open Database"}, "ground_state": {"method": "r²SCAN", "program": "our DFT code", "energy_above_hull_meV_per_atom": 0, "magnetic_order": "none"}, "notes_on_the_results": {"notes": ["VASP then ran HSE06 on four of the defect's structures and on the perfect cell, with the atoms held. Those are the states that were stable in r²SCAN or might become so, and the hybrid hasn't tested any other charge. The valence-band top is the perfect cell's highest level, moved by r²SCAN's step from its k-point to the true top, and the gap of 3.9 eV is HSE06's by our DFT code. These values leave out spin–orbit coupling, which narrows the ground state's gap by 0.06 eV.", "As the Fermi level rises through the gap, the defect's charge goes from 0 to −2. (0/−2) lies 1.62 eV above the valence-band top and 2.29 eV below the conduction-band bottom. It takes more than one electron at once (negative U), and there the charge −1 lies 0.12 eV higher. No positive state was found to be stable in the gap.", "Counting from the valence-band top, the study from r²SCAN's energies, in the same gap, has (0/−2) at 1.67 eV.", "At a charge of −2, it has 3 Bi at 2.23 to 2.33 Å, and one O atom has moved 1.0 Å away from it. At a charge of 0, it has 1 Bi at 2.01 Å.", "No run was made at a positive charge, since the search stops where PBEsol shows no level of the defect's own for more holes, so such a state isn't ruled out.", "The remaining notes are on the crystal's structure and ground state.", "Without spin–orbit coupling, a wide gap in r²SCAN of an oxide of Bi is typically within about 10% of the measured edge of absorption."], "on_the_method": {"known_error": "This sort of defect wasn't checked systematically, but donors' levels deeper than 0.1 eV were 0.3 eV from measured ones on average, and anion vacancies' 0.5 eV."}}, "run_times": {"this_property": ["Our DFT code, r²SCAN single point, 2 runs (64 atoms): 11 s (12 k-points) and 36 s (40 k-points) on 16 vCPUs (AMD EPYC).", "Our DFT code, HSE06 single point with band energies (64 atoms, 6 k-points, bands at 1 k-point): 5.1 min on 32 vCPUs (AMD EPYC).", "Our DFT code, r²SCAN single point with band energies (64 atoms, 20 k-points, bands at 4 k-points): 26 s on 16 vCPUs (AMD EPYC).", "Our DFT code, r²SCAN DFPT Γ-point phonons, permittivity and Born charges with their ground state (64 atoms, 12 k-points, further k-points of its own for the field's response): 8.8 min on 16 vCPUs (AMD EPYC).", "Our DFT code, r²SCAN DFPT Γ-point phonons with their ground state (64 atoms, 40 k-points): 58 min on 16 vCPUs (AMD EPYC).", "pydefect, finite-size charge corrections, 20 runs: 2 to 15 s each on 4 vCPUs, summing to 1.8 min.", "Its runs, timed or not, include those on the perfect crystal, and the semilocal search for the defect's structures."]}}